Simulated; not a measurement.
{"series": "The ions of FeCp₂₋ₙ(OH)ₙ, in the gas", "what_changes": "the number of Cp ligands that OH replaces, n", "about": "These values are gathered from the members' own records, and the series may have further members that aren't given here. A pair of members is compared in the methods that have both. The methods disagree on it if two put it in opposite orders, each by more than any stated margin, and it's otherwise too close to tell if one is within that margin. Signs are counted likewise. A percentage is null where the mean size is within the margin. Agreement between methods doesn't show that they're right.", "quantities": [{"quantity": "the vertical ionisation energy, in eV", "methods_and_checks": ["Single points in PySCF, in a triple-zeta basis with diffuse functions (quadruple zeta for CCSD(T)), on ωB97X-D3(BJ) structures, with a shared spin–orbit shift and, unless the value is vertical, zero-point energy. A member may never have been made. The check that follows covers only the members that are marked as within it. On 24 measured vertical ionisation energies of transition metals' compounds (d⁰ and d¹⁰ halides and oxides, metallocenes and two carbonyls), ωB97M-V is off by a mean of 0.22 eV (2.3%), which passes the limit of 5% that was set beforehand, as do its trends."], "members": [{"member": "FeCp2", "note": "It's within the check. ωB97M-V's vertical ionisation energy is 0.33 eV (5%) below the measured value that our check had for this molecule. Either may be at fault.", "ωB97M-V": 6.55, "PBE0-D3(BJ)": 6.46, "r²SCAN-D4": 6.6, "B2GP-PLYP-D3(BJ)": 6.52}, {"member": "FeCp(OH)", "note": "In ωB97M-V, FeCp(OH)⁺ at the neutral's structure is a mixture of spins (⟨S²⟩ is 4.25, against 3.75 for a pure quartet), and no energy is corrected for that.", "ωB97M-V": 8.15, "PBE0-D3(BJ)": 8.0, "r²SCAN-D4": 7.67, "B2GP-PLYP-D3(BJ)": 8.31, "CCSD(T)": 8.18}, {"member": "Fe(OH)2", "ωB97M-V": 9.52, "PBE0-D3(BJ)": 9.25, "r²SCAN-D4": 8.9, "B2GP-PLYP-D3(BJ)": 9.48, "CCSD(T)": 9.31}], "agreement": {"margin": 0.05, "all methods": {"on_each_member's_sign": {"agree": 3, "disagree": 0}, "on_each_pair's_order": {"agree": 3, "disagree": 0}}, "PBE0-D3(BJ) against ωB97M-V": {"on_each_member's_sign": {"agree": 3, "disagree": 0}, "on_each_pair's_order": {"agree": 3, "disagree": 0}, "mean_difference": -0.17, "mean_absolute_difference_as_percent_of_the_mean_size": 2.1, "mean_absolute_difference_in_changes_between_members_as_percent_of_their_mean_size": 6.1}, "r²SCAN-D4 against ωB97M-V": {"on_each_member's_sign": {"agree": 3, "disagree": 0}, "on_each_pair's_order": {"agree": 3, "disagree": 0}, "mean_difference": -0.35, "mean_absolute_difference_as_percent_of_the_mean_size": 4.7, "mean_absolute_difference_in_changes_between_members_as_percent_of_their_mean_size": 22.6}, "B2GP-PLYP-D3(BJ) against ωB97M-V": {"on_each_member's_sign": {"agree": 3, "disagree": 0}, "on_each_pair's_order": {"agree": 3, "disagree": 0}, "mean_difference": 0.03, "mean_absolute_difference_as_percent_of_the_mean_size": 0.9, "mean_absolute_difference_in_changes_between_members_as_percent_of_their_mean_size": 6.7}, "CCSD(T) against ωB97M-V": {"on_each_member's_sign": {"agree": 2, "disagree": 0}, "on_each_pair's_order": {"agree": 1, "disagree": 0}, "mean_difference": -0.09, "mean_absolute_difference_as_percent_of_the_mean_size": 1.4, "mean_absolute_difference_in_changes_between_members_as_percent_of_their_mean_size": 17.5}}}, {"quantity": "the adiabatic ionisation energy, in eV", "methods_and_checks": ["Single points in PySCF, in a triple-zeta basis with diffuse functions (quadruple zeta for CCSD(T)), on ωB97X-D3(BJ) structures, with a shared spin–orbit shift and, unless the value is vertical, zero-point energy. A member may never have been made. Each ion has the lowest form that any start reached. Other isomers weren't searched for, and may lie lower. The check that follows covers only the members that are marked as within it. On 23 measured adiabatic ionisation energies of transition metals' compounds (small oxides, carbonyls, Cp compounds and three monofluorides), ωB97M-V is off by a mean of 0.22 eV (2.9%), which passes the limit of 5% that was set beforehand, as do its trends."], "members": [{"member": "FeCp2", "note": "It's within the check.", "ωB97M-V": 6.44, "PBE0-D3(BJ)": 6.36, "r²SCAN-D4": 6.5, "B2GP-PLYP-D3(BJ)": 6.45}, {"member": "FeCp(OH)", "note": "The methods disagree on the spin of FeCp(OH)⁺: the sextet is lower in B2GP-PLYP-D3(BJ), by up to 0.14 eV. The relaxed FeCp(OH)⁺ is taken as the quartet in every method. In ωB97M-V, FeCp(OH)⁺ is a mixture of spins (⟨S²⟩ is 4.15, against 3.75 for a pure quartet), and no energy is corrected for that.", "ωB97M-V": 7.95, "PBE0-D3(BJ)": 7.82, "r²SCAN-D4": 7.47, "B2GP-PLYP-D3(BJ)": 8.14, "CCSD(T)": 7.93}, {"member": "Fe(OH)2", "ωB97M-V": 9.17, "PBE0-D3(BJ)": 8.97, "r²SCAN-D4": 8.63, "B2GP-PLYP-D3(BJ)": 9.16, "CCSD(T)": 8.97}], "agreement": {"margin": 0.05, "all methods": {"on_each_member's_sign": {"agree": 3, "disagree": 0}, "on_each_pair's_order": {"agree": 3, "disagree": 0}}, "PBE0-D3(BJ) against ωB97M-V": {"on_each_member's_sign": {"agree": 3, "disagree": 0}, "on_each_pair's_order": {"agree": 3, "disagree": 0}, "mean_difference": -0.137, "mean_absolute_difference_as_percent_of_the_mean_size": 1.7, "mean_absolute_difference_in_changes_between_members_as_percent_of_their_mean_size": 4.4}, "r²SCAN-D4 against ωB97M-V": {"on_each_member's_sign": {"agree": 3, "disagree": 0}, "on_each_pair's_order": {"agree": 3, "disagree": 0}, "mean_difference": -0.32, "mean_absolute_difference_as_percent_of_the_mean_size": 4.6, "mean_absolute_difference_in_changes_between_members_as_percent_of_their_mean_size": 22.0}, "B2GP-PLYP-D3(BJ) against ωB97M-V": {"on_each_member's_sign": {"agree": 3, "disagree": 0}, "on_each_pair's_order": {"agree": 3, "disagree": 0}, "mean_difference": 0.0633, "mean_absolute_difference_as_percent_of_the_mean_size": 0.9, "mean_absolute_difference_in_changes_between_members_as_percent_of_their_mean_size": 7.3}, "CCSD(T) against ωB97M-V": {"on_each_member's_sign": {"agree": 2, "disagree": 0}, "on_each_pair's_order": {"agree": 1, "disagree": 0}, "mean_difference": -0.11, "mean_absolute_difference_as_percent_of_the_mean_size": 1.3, "mean_absolute_difference_in_changes_between_members_as_percent_of_their_mean_size": 14.8}}}, {"quantity": "the adiabatic electron affinity, in eV", "methods_and_checks": ["Single points in PySCF, in a triple-zeta basis with diffuse functions (quadruple zeta for CCSD(T)), on ωB97X-D3(BJ) structures, with a shared spin–orbit shift and, unless the value is vertical, zero-point energy. A member may never have been made. Each ion has the lowest form that any start reached. Other isomers weren't searched for, and may lie lower. The check that follows covers only the members that are marked as within it. On 36 measured adiabatic electron affinities of transition metals' compounds (mostly oxides and carbonyls, with only two halides), ωB97M-V is off by a mean of 0.20 eV (9.8%), which passes the limit of 12% that was set beforehand, as do its trends."], "members": [{"member": "FeCp2", "note": "In ωB97M-V the anion lies above the neutral and a free electron, so it's at best metastable.", "ωB97M-V": -0.01, "PBE0-D3(BJ)": 0.01, "r²SCAN-D4": -0.5, "B2GP-PLYP-D3(BJ)": -0.43}, {"member": "FeCp(OH)", "note": "In the reference determinant of CCSD(T), FeCp(OH)⁻ is a mixture of spins (⟨S²⟩ is 4.26, against 3.75 for a pure quartet), which makes CCSD(T) and B2GP-PLYP-D3(BJ) less sure. In B2GP-PLYP-D3(BJ), FeCp(OH)⁻ slid away from the electronic state that it started in.", "ωB97M-V": 0.67, "PBE0-D3(BJ)": 0.51, "r²SCAN-D4": 0.71, "B2GP-PLYP-D3(BJ)": 0.22, "CCSD(T)": 0.59}, {"member": "Fe(OH)2", "note": "In the reference determinant of CCSD(T), Fe(OH)2⁻ is a mixture of spins (⟨S²⟩ is 4.26, against 3.75 for a pure quartet), which makes CCSD(T) and B2GP-PLYP-D3(BJ) less sure.", "ωB97M-V": 1.07, "PBE0-D3(BJ)": 0.96, "r²SCAN-D4": 1.15, "B2GP-PLYP-D3(BJ)": 0.81, "CCSD(T)": 1.01}], "agreement": {"margin": 0.05, "all methods": {"on_each_member's_sign": {"agree": 2, "disagree": 0, "too_close_to_tell": 1}, "on_each_pair's_order": {"agree": 3, "disagree": 0}}, "PBE0-D3(BJ) against ωB97M-V": {"on_each_member's_sign": {"agree": 2, "disagree": 0, "too_close_to_tell": 1}, "on_each_pair's_order": {"agree": 3, "disagree": 0}, "mean_difference": -0.0833, "mean_absolute_difference_as_percent_of_the_mean_size": 16.6, "mean_absolute_difference_in_changes_between_members_as_percent_of_their_mean_size": 16.7}, "r²SCAN-D4 against ωB97M-V": {"on_each_member's_sign": {"agree": 2, "disagree": 0, "too_close_to_tell": 1}, "on_each_pair's_order": {"agree": 3, "disagree": 0}, "mean_difference": -0.123, "mean_absolute_difference_as_percent_of_the_mean_size": 34.9, "mean_absolute_difference_in_changes_between_members_as_percent_of_their_mean_size": 52.8}, "B2GP-PLYP-D3(BJ) against ωB97M-V": {"on_each_member's_sign": {"agree": 2, "disagree": 0, "too_close_to_tell": 1}, "on_each_pair's_order": {"agree": 3, "disagree": 0}, "mean_difference": -0.377, "mean_absolute_difference_as_percent_of_the_mean_size": 64.6, "mean_absolute_difference_in_changes_between_members_as_percent_of_their_mean_size": 17.6}, "CCSD(T) against ωB97M-V": {"on_each_member's_sign": {"agree": 2, "disagree": 0}, "on_each_pair's_order": {"agree": 1, "disagree": 0}, "mean_difference": -0.07, "mean_absolute_difference_as_percent_of_the_mean_size": 8.0, "mean_absolute_difference_in_changes_between_members_as_percent_of_their_mean_size": 5.0}}}, {"quantity": "the peak of the total cross section for ionisation by electrons, in Å²", "methods_and_checks": ["The binary-encounter-Bethe (BEB) model, on PySCF's Hartree–Fock orbitals with its threshold moved to DFT's ionisation energy, or on G₀W₀'s levels from ωB97X-D3(BJ). Both have core potentials beyond Ne. On 1 measured peak cross section of a transition metal's compound, BEB on Hartree–Fock's levels is off by 0.30 Å² (2.0%), but that is too few to judge."], "members": [{"member": "FeCp2", "BEB on Hartree–Fock's levels": 25.6, "BEB on G₀W₀'s levels": 29.2}, {"member": "FeCp(OH)", "BEB on Hartree–Fock's levels": 15.2, "BEB on G₀W₀'s levels": 17.5}, {"member": "Fe(OH)2", "BEB on Hartree–Fock's levels": 6.79, "BEB on G₀W₀'s levels": 8.08}], "agreement": {"BEB on G₀W₀'s levels against BEB on Hartree–Fock's levels": {"on_each_member's_sign": {"agree": 3, "disagree": 0}, "on_each_pair's_order": {"agree": 3, "disagree": 0}, "mean_difference": 2.4, "mean_absolute_difference_as_percent_of_the_mean_size": 15.1, "mean_absolute_difference_in_changes_between_members_as_percent_of_their_mean_size": 12.3}}}, {"quantity": "the mean static electronic polarisability, in Å³", "methods_and_checks": ["ωB97M-V without its VV10 term, in PySCF, with all electrons in x2c-TZVPPall and diffuse functions. The polarisability is the electronic part alone, from the dipole in small static fields. The check that follows covers only the members that are marked as within it. On 16 measured polarisabilities (of hydrides, halides, three metallocenes and OsO4), ωB97M-V is off by a mean of 0.31 Å³ (3.6%), which passes the limit of 6% that was set beforehand, as do its trends."], "members": [{"member": "FeCp2", "note": "It's within the check.", "ωB97M-V": 18.0}, {"member": "FeCp(OH)", "ωB97M-V": 12.2}, {"member": "Fe(OH)2", "ωB97M-V": 5.23}]}]}